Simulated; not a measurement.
{"formula": "ZrCo2Cu", "space_group": "P4/mmm", "property": "optical response and colour of a metal", "method": {"name": "r²SCAN", "program": "dft", "known_error": "In our tests on 21 metals, its reflectance near 633 nm missed the measured one by 4 percentage points in the median, but by 19 to 28 in copper, TiN and AuAl₂, and in an earlier test by 38 in VN."}, "notes": ["The spectrum is that of independent particles, without local fields or spin–orbit coupling. The free electrons' damping isn't calculated, but taken as 0.1 eV. The transitions between bands are smeared by 0.1 eV, and their lifetimes, which would smooth peaks and dips, are left out.", "A reflectance is a flat surface's at normal incidence, and the colour is that of its mirror reflection in daylight. They and ε are means over polarisations. The film is free-standing and has that mean ε, and the sunlight is AM1.5G. The sphere is far smaller than the wavelength, and a value for a range is a mean over photon energy.", "r²SCAN puts the filled d bands of Cu too high, so any transitions from them begin too low, in a true metal by some tenths of an eV. These are the figures of the magnetic order that is given, and can change much with that order. The plasma energy and colour can be far off if the moments are false.", "The lowest plasmon is taken as the first energy at which ε₁ rises through zero with an ε₂ under 2, or under 5 if that zero is sharp. The strongest peak of energy loss can lie far higher. Over 8 eV ε₁ often grazes zero, so the plasmon can be many eV wide, and another zero could have counted. Its energy hasn't been tested against measurement.", "The remaining notes are on the crystal's structure and ground state.", "r²SCAN puts the magnetic metals Cr, Fe and Co too low in energy beside many of their compounds, so one that has been made can seem unstable, most of all where that element is among its competing phases.", "r²SCAN can give a metal moments that are too large, or that the real one lacks, and can choose the wrong order."], "structure": {"cell": {"a": 3.847, "c": 3.528}, "sites": [["Zr", "1a", 0, 0, 0], ["Co", "2e", 0, 0.5, 0.5], ["Cu", "1c", 0.5, 0.5, 0]], "relaxed_in": "r²SCAN", "starting_structure": "a calculated one from the Alexandria database"}, "values": {"unscreened_plasma_energy_of_free_electrons_eV": 3.61, "least_unscreened_plasma_energy_over_polarisations_eV": 3.23, "polarisation_of_plasmon_and_onset": "across c", "lowest_plasmon_eV": 15.46, "interband_onset_eV": null, "reflectance_percent": {"450 nm": 60, "550 nm": 63, "633 nm": 61, "650 nm": 61}, "permittivity_at_633_nm": {"ε1": 12, "ε2": 40}, "interband_ε2": {"0.5 eV": 22, "0.75 eV": 21, "1 eV": 27, "1.25 eV": 28, "1.5 eV": 33, "2 eV": 41, "3 eV": 29, "5 eV": 8.9}, "colour_CIELAB": {"L*": 83, "a*": 0, "b*": 1, "C*": 1}, "sunlight_absorbed_by_an_opaque_piece_percent": 41, "daylight_through_a_10_nm_film_percent": 11, "width_of_hyperbolic_range_eV": 0.0, "absorption_of_a_small_sphere_in_water_um2_per_um3": {"400 to 700 nm": 8.0, "700 to 1350 nm": 2.7}, "mean_interband_ε2_from_800_to_2500_nm": 26}, "ground_state": {"method": "r²SCAN", "program": "dft", "energy_above_hull_meV_per_atom": 194, "magnetic_order": "ferromagnetic"}, "notes_on_the_results": {"notes": ["The free electrons' plasma energy is 3.61 eV (3.8 across c and 3.2 along c). The plasmon is given for light polarised across c, where the crystal conducts best. That polarisation's ε₁ first rises through zero at 0.60 eV, but with an ε₂ of 26 that is too damped to count as a plasmon. The lowest zero that is sharp, or has little loss, is the plasmon at 15.46 eV.", "Up to 8 eV, the mean ε₂ of the transitions between bands has a local peak of 41 at 2.0 eV. For light polarised across c, the ε₂ of the transitions between bands is already over 1 at 0.3 eV, the lowest energy that is looked at, so no onset is given. A clear window, in which it stays under 1 just above the plasmon, is looked for only where the plasmon lies under 5 eV.", "At 633 nm, depending on the polarisation, it reflects 60% across c and 64% along c, a contrast of 4 points.", "The absorption of a small sphere of it in water has no strong, clear peak between 0.5 and 5 eV, but rises to 59 μm² per μm³ by 5 eV. The sphere's plasmon needs ε₁ near −3.5 and a small ε₂.", "From 2.56 eV to 2.77 eV, ε₁ is negative for one polarisation and positive for another, and that is the widest of several such stretches. But to count as hyperbolic it has to be larger in size than ε₂ in both, and no such range is 0.05 eV wide. Within that stretch it comes nearest at 2.68 eV, where ε is 0.51 + 26i across c and −2.6 + 35i along c."]}, "run_times": {"this_property": ["r²SCAN single point with independent-particle optics (4 atoms, 4,056 k-points, 2,028-point k-mesh for the optics, 66 bands, k·p interpolation between the k-points, spin-polarised): 3.2 min on 4 vCPUs (Intel Xeon)."]}}